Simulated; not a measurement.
{"formula": "Na3AcBi2S6", "space_group": "C2/m", "property": "relaxed structure and formation energy", "method": {"name": "r²SCAN+rVV10", "program": "dft", "known_error": "On compounds with a large volume per atom in our tests, it missed measured formation enthalpies by 0.06 eV per atom and volumes by 1.7% on average."}, "notes": ["A learned potential took the relaxation's first steps, and DFT finished it. No distortion of lower symmetry was looked for, except any that an order of spins or orbitals brings, so the crystal may be unstable against one.", "The values with spin–orbit coupling rest on a further run, with no atom moved. All the others leave it out. In our tests on four compounds of Pb, formation energies lay 0.12 eV per atom below measured enthalpies on average without the coupling, and 0.03 below with it.", "The hull is built from a list of measured and predicted phases of these elements, in the same method. Most of those were relaxed by a learned potential and then loosely by DFT, which in a few left the potential's cell as it was.", "Without spin–orbit coupling, which lowers free atoms of Tl, Pb, Bi and Po, the cohesive energy is too high.", "A label such as Na1 counts that element's sites, in the structure's order.", "The formation energy is relative to bcc Na, rhombohedral Bi, fcc Ac and orthorhombic S₈.", "Our list of phases has no other structure of this formula, so none was compared.", "Actinium has no stable isotope, so this crystal is radioactive.", "Without spin–orbit coupling, the gap in r²SCAN+rVV10 of a compound of Pb, Bi or Po can be far wider than the real one, as it is in PbTe and Bi₂Te₃.", "With spin–orbit coupling a gap in r²SCAN+rVV10 is usually too narrow, so it needn't be nearer the real one than the gap without."], "values": {"formation_energy_eV_per_atom": -1.299, "energy_above_hull_meV_per_atom": 0, "cohesive_energy_eV_per_atom": 3.87, "band_gap_eV": 2.7, "gap_is_direct": false, "least_direct_gap_eV": 2.82, "density_g_per_cm3": 5.09, "volume_Å3_per_atom": 24.63, "magnetic_order": "none", "formation_energy_with_spin_orbit_eV_per_atom": -1.239, "band_gap_with_spin_orbit_eV": 1.97, "least_direct_gap_with_spin_orbit_eV": 2.1, "dimensions_of_bonding": 3, "is_polar": false, "nearest_neighbours_Å": {"Bi–S": 2.83, "Na–S": 2.84, "Ac–S": 2.96}, "neighbours": {"Na1": "6 S (2 at 2.85 and 4 at 2.99 Å) [NaS₆ octahedron]", "Na2": "6 S (2 at 2.84, 2 at 2.98 and 2 at 2.99 Å) [NaS₆ octahedron]", "Bi": "6 S (2 at 2.83, 2 at 2.84 and 2 at 2.86 Å) [BiS₆ octahedron]", "Ac": "6 S (4 at 2.96 and 2 at 2.97 Å) [AcS₆ octahedron, angles 87 to 93°]", "S1": "3 Na (1 at 2.85 and 2 at 2.99 Å), 2 Bi at 2.86 Å and 1 Ac at 2.97 Å", "S2": "2 Bi at 2.83 and 2.84 Å, 3 Na (1 at 2.84, 1 at 2.98 and 1 at 2.99 Å) and 1 Ac at 2.96 Å"}, "lowest_mixture_of_other_formulas": [{"formula": "NaBiS2", "space_group": "R-3m", "share_of_atoms": 0.667, "formation_energy_eV_per_atom": -0.894, "structure_is_from": "the Materials Project"}, {"formula": "NaAcS2", "space_group": "I4_1/amd", "share_of_atoms": 0.333, "formation_energy_eV_per_atom": -2.11, "structure_is_by_analogy": true}], "energy_above_that_mixture_meV_per_atom": 0}, "structure": {"cell": {"a": 7.15, "b": 12.396, "c": 7.082, "beta": 109.65}, "sites": [["Na", "2a", 0, 0, 0], ["Na", "4g", 0, 0.3309, 0], ["Bi", "4h", 0, 0.1669, 0.5], ["Ac", "2d", 0, 0.5, 0.5], ["S", "4i", 0.2352, 0, 0.7451], ["S", "8j", 0.2465, 0.1736, 0.2585]], "relaxed_in": "r²SCAN+rVV10", "before_relaxation": {"source": "a calculated one from the Alexandria database", "space_group": "C2/m", "cell": {"a": 7.212, "b": 12.499, "c": 7.204, "beta": 109.4}, "sites": [["Na", "2a", 0, 0, 0], ["Na", "4g", 0, 0.3289, 0], ["Bi", "4h", 0, 0.1665, 0.5], ["Ac", "2d", 0, 0.5, 0.5], ["S", "4i", 0.2344, 0, 0.7405], ["S", "8j", 0.2487, 0.1729, 0.2629]]}}, "notes_on_the_results": {"notes": ["Through its 6 S, each Na shares edges with 6 Na, 4 Bi and 2 Ac, and corners with 4 Bi and 2 Ac. Through its 6 S, Bi shares edges with 6 Na, 3 Bi and 3 Ac, and corners with 6 Na. Through its 6 S, Ac shares edges with 6 Na and 6 Bi, and corners with 6 Na.", "No moments survive from a start with parallel spins.", "The band gap is indirect, from the zone-boundary point k = (0, 1, 0) to a point near k = (0.02, 0, 0.34). The least direct gap lies at the zone-boundary point k = (0, 0, 0.5). Here k is in the reciprocal axes of the conventional cell."]}, "run_times": {"relaxation_and_ground_state": ["The learned potential PET-MAD, first guess at the structure, which DFT may not use (12 atoms): 9 s on 4 vCPUs (Intel Xeon).", "r²SCAN+rVV10 single point, 2 runs (12 atoms): 19 s (3×3×3 k-mesh) and 83 s (36 k-points, spin-polarised) on 4 vCPUs.", "r²SCAN+rVV10 single point (12 atoms, 135 k-points): 21 s on 16 vCPUs (Intel Xeon).", "r²SCAN+rVV10 relaxation (12 atoms, 36 k-points, 6 steps): 44 s on 16 vCPUs (AMD EPYC).", "r²SCAN+rVV10 single point with band energies, 2 runs (12 atoms, 36 k-points): 11 s (bands at 51 k-points) and 13 s (bands at 80 k-points) on 16 vCPUs (AMD EPYC).", "r²SCAN+rVV10 single point with band energies (12 atoms, 36 k-points, bands at 15 k-points): 32 s on 4 vCPUs (Intel Xeon).", "r²SCAN+rVV10+SOC single point with band energies, 2 runs (12 atoms, 3×3×3 k-mesh): 35 s (bands at 12 k-points) and 4.4 min (with a search for the band edges over many further k-points) on 16 vCPUs (AMD EPYC).", "Together these used 1.9 vCPU-hours."]}}